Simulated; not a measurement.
{"formula": "ScCrO3", "space_group": "Pnma", "property": "shifts of the vibrations at Γ with pressure", "method": {"name": "harmonic modes at Γ, from force constants by displacements in r²SCAN+U, in cells with 2% less and more volume, with the shape and atoms relaxed, in the same magnetic order", "program": "The DFT code, with our own scripts for the modes and their slopes", "known_error": "We haven't tested a magnet's slopes against measurement, but in 14 insulators without moments, half of 62 measured slopes, all under 10 cm⁻¹ per GPa, were met within 0.4."}, "notes": ["A Grüneisen parameter is −d ln ν/d ln V, and a slope is that times the frequency over the bulk modulus, both at zero pressure and 0 K.", "In our tests, two codes' Grüneisen parameters differed by up to 0.15 for lines above 170 cm⁻¹, and mostly by up to 0.4 for those from 90 to 150, and none under 90 was compared. For a line near 90 cm⁻¹ that pressure softens fast, they were −5.9 and −4.4.", "Polar modes are taken at their transverse frequencies.", "The remaining notes are on the crystal's structure and ground state.", "In our tests on oxides, the gap in r²SCAN with a U missed measured ones by 0.5 eV on average, and was about as often too wide as too narrow.", "r²SCAN+U can choose the wrong magnetic order, or give one to a crystal that really has none."], "caution": "Some of these results are doubtful; see the notes after them.", "values": {"highest_mode_slope_cm-1_per_GPa": 3.6, "highest_mode_gruneisen_parameter": 1.06, "least_gruneisen_parameter_of_modes_from_50_cm-1": -0.5, "modes": [{"frequency_cm-1": 98, "symmetry": "Au", "allowed_in": "neither Raman nor infrared", "gruneisen_parameter": -0.5, "slope_cm-1_per_GPa": -0.2, "kinetic_energy_and_motion": "O 52%, Sc 27%, Cr 21%"}, {"frequency_cm-1": 143, "symmetry": "B2u", "allowed_in": "infrared", "gruneisen_parameter": 3.3, "slope_cm-1_per_GPa": 2.2, "kinetic_energy_and_motion": "O 60%, Cr 22%, Sc 18%; stretches Sc–O"}, {"frequency_cm-1": 154, "symmetry": "B1g", "allowed_in": "Raman", "gruneisen_parameter": 2.1, "slope_cm-1_per_GPa": 1.5, "kinetic_energy_and_motion": "O 67%, Sc 33%"}, {"frequency_cm-1": 164, "symmetry": "B3g", "allowed_in": "Raman", "gruneisen_parameter": 3.5, "slope_cm-1_per_GPa": 2.7, "kinetic_energy_and_motion": "Sc 64%, O 36%; stretches Sc–O"}, {"frequency_cm-1": 187, "symmetry": "B3u", "allowed_in": "infrared", "gruneisen_parameter": 1.5, "slope_cm-1_per_GPa": 1.3, "kinetic_energy_and_motion": "Sc 59%, Cr 27%"}, {"frequency_cm-1": 197, "symmetry": "B2g", "allowed_in": "Raman", "gruneisen_parameter": 1.1, "slope_cm-1_per_GPa": 1.0, "kinetic_energy_and_motion": "Sc 89%"}, {"frequency_cm-1": 198, "symmetry": "Ag", "allowed_in": "Raman", "gruneisen_parameter": 2.21, "slope_cm-1_per_GPa": 2.1, "kinetic_energy_and_motion": "Sc 86%; stretches Sc–O"}, {"frequency_cm-1": 214, "symmetry": "B1u", "allowed_in": "infrared", "gruneisen_parameter": 1.84, "slope_cm-1_per_GPa": 1.9, "kinetic_energy_and_motion": "Sc 59%, Cr 25%, O 16%; stretches Sc–O"}, {"frequency_cm-1": 218, "symmetry": "Ag", "allowed_in": "Raman", "gruneisen_parameter": 1.99, "slope_cm-1_per_GPa": 2.0, "kinetic_energy_and_motion": "O 53%, Sc 47%"}, {"frequency_cm-1": 221, "symmetry": "Au", "allowed_in": "neither Raman nor infrared", "gruneisen_parameter": 1.48, "slope_cm-1_per_GPa": 1.5, "kinetic_energy_and_motion": "Sc 63%, Cr 26%"}, {"frequency_cm-1": 234, "symmetry": "B2u", "allowed_in": "infrared", "gruneisen_parameter": 0.79, "slope_cm-1_per_GPa": 0.9, "kinetic_energy_and_motion": "Cr 55%, Sc 31%"}, {"frequency_cm-1": 234, "symmetry": "B1u", "allowed_in": "infrared", "gruneisen_parameter": 1.24, "slope_cm-1_per_GPa": 1.4, "kinetic_energy_and_motion": "Sc 49%, O 28%, Cr 23%"}, {"frequency_cm-1": 249, "symmetry": "Au", "allowed_in": "neither Raman nor infrared", "gruneisen_parameter": 0.38, "slope_cm-1_per_GPa": 0.4, "kinetic_energy_and_motion": "Cr 77%, O 19%"}, {"frequency_cm-1": 268, "symmetry": "B3u", "allowed_in": "infrared", "gruneisen_parameter": 1.8, "slope_cm-1_per_GPa": 2.3, "kinetic_energy_and_motion": "Sc 38%, O 33%, Cr 29%; stretches Sc–O"}, {"frequency_cm-1": 276, "symmetry": "Au", "allowed_in": "neither Raman nor infrared", "gruneisen_parameter": 0.52, "slope_cm-1_per_GPa": 0.7, "kinetic_energy_and_motion": "O 62%, Cr 37%"}, {"frequency_cm-1": 293, "symmetry": "B3u", "allowed_in": "infrared", "gruneisen_parameter": 1.7, "slope_cm-1_per_GPa": 2.3, "kinetic_energy_and_motion": "Cr 65%, O 21%"}, {"frequency_cm-1": 300, "symmetry": "B1g", "allowed_in": "Raman", "gruneisen_parameter": 1.61, "slope_cm-1_per_GPa": 2.3, "kinetic_energy_and_motion": "O 62%, Sc 38%; stretches Sc–O"}, {"frequency_cm-1": 310, "symmetry": "B2g", "allowed_in": "Raman", "gruneisen_parameter": 1.48, "slope_cm-1_per_GPa": 2.2, "kinetic_energy_and_motion": "Sc 82%, O 18%; stretches Sc–O"}, {"frequency_cm-1": 334, "symmetry": "B2u", "allowed_in": "infrared", "gruneisen_parameter": 1.13, "slope_cm-1_per_GPa": 1.8, "kinetic_energy_and_motion": "Cr 68%, O 28%"}, {"frequency_cm-1": 336, "symmetry": "B1u", "allowed_in": "infrared", "gruneisen_parameter": 1.75, "slope_cm-1_per_GPa": 2.8, "kinetic_energy_and_motion": "Cr 96%"}, {"frequency_cm-1": 340, "symmetry": "Ag", "allowed_in": "Raman", "gruneisen_parameter": 1.14, "slope_cm-1_per_GPa": 1.8, "kinetic_energy_and_motion": "O 54%, Sc 46%"}, {"frequency_cm-1": 352, "symmetry": "B3u", "allowed_in": "infrared", "gruneisen_parameter": 0.99, "slope_cm-1_per_GPa": 1.6, "kinetic_energy_and_motion": "O 68%, Cr 18%"}, {"frequency_cm-1": 354, "symmetry": "B3g", "allowed_in": "Raman", "gruneisen_parameter": 0.56, "slope_cm-1_per_GPa": 0.9, "kinetic_energy_and_motion": "O 66%, Sc 34%"}, {"frequency_cm-1": 356, "symmetry": "B1u", "allowed_in": "infrared", "gruneisen_parameter": 0.42, "slope_cm-1_per_GPa": 0.7, "kinetic_energy_and_motion": "O 62%, Cr 28%"}, {"frequency_cm-1": 366, "symmetry": "Ag", "allowed_in": "Raman", "gruneisen_parameter": 1.33, "slope_cm-1_per_GPa": 2.3, "kinetic_energy_and_motion": "O 84%, Sc 16%; stretches Sc–O"}, {"frequency_cm-1": 378, "symmetry": "B2g", "allowed_in": "Raman", "gruneisen_parameter": 1.17, "slope_cm-1_per_GPa": 2.1, "kinetic_energy_and_motion": "O 81%, Sc 19%; stretches Sc–O"}, {"frequency_cm-1": 383, "symmetry": "Au", "allowed_in": "neither Raman nor infrared", "gruneisen_parameter": 1.03, "slope_cm-1_per_GPa": 1.9, "kinetic_energy_and_motion": "Cr 90%"}, {"frequency_cm-1": 391, "symmetry": "B2u", "allowed_in": "infrared", "gruneisen_parameter": 0.62, "slope_cm-1_per_GPa": 1.1, "kinetic_energy_and_motion": "Cr 72%, O 15%"}, {"frequency_cm-1": 399, "symmetry": "B3u", "allowed_in": "infrared", "gruneisen_parameter": 1.38, "slope_cm-1_per_GPa": 2.6, "kinetic_energy_and_motion": "O 57%, Cr 25%, Sc 18%; stretches Sc–O"}, {"frequency_cm-1": 412, "symmetry": "B2g", "allowed_in": "Raman", "gruneisen_parameter": 1.04, "slope_cm-1_per_GPa": 2.0, "kinetic_energy_and_motion": "O 94%"}, {"frequency_cm-1": 427, "symmetry": "B1u", "allowed_in": "infrared", "gruneisen_parameter": 1.12, "slope_cm-1_per_GPa": 2.2, "kinetic_energy_and_motion": "O 56%, Sc 30%; stretches Sc–O"}, {"frequency_cm-1": 437, "symmetry": "B3u", "allowed_in": "infrared", "gruneisen_parameter": 1.3, "slope_cm-1_per_GPa": 2.7, "kinetic_energy_and_motion": "Cr 45%, O 34%, Sc 21%; stretches Sc–O"}, {"frequency_cm-1": 447, "symmetry": "B1g", "allowed_in": "Raman", "gruneisen_parameter": 1.8, "slope_cm-1_per_GPa": 3.8, "kinetic_energy_and_motion": "O 81%, Sc 19%; stretches Sc–O and Cr–O"}, {"frequency_cm-1": 466, "symmetry": "B2u", "allowed_in": "infrared", "gruneisen_parameter": 1.58, "slope_cm-1_per_GPa": 3.5, "kinetic_energy_and_motion": "O 73%, Cr 24%; stretches Cr–O and Sc–O"}, {"frequency_cm-1": 466, "symmetry": "Au", "allowed_in": "neither Raman nor infrared", "gruneisen_parameter": 1.51, "slope_cm-1_per_GPa": 3.3, "kinetic_energy_and_motion": "O 75%, Cr 22%; stretches Sc–O and Cr–O"}, {"frequency_cm-1": 476, "symmetry": "B1u", "allowed_in": "infrared", "gruneisen_parameter": 1.27, "slope_cm-1_per_GPa": 2.9, "kinetic_energy_and_motion": "Cr 49%, O 37%; stretches Cr–O"}, {"frequency_cm-1": 490, "symmetry": "Ag", "allowed_in": "Raman", "gruneisen_parameter": 1.65, "slope_cm-1_per_GPa": 3.8, "kinetic_energy_and_motion": "O 95%; stretches Sc–O"}, {"frequency_cm-1": 495, "symmetry": "B3g", "allowed_in": "Raman", "gruneisen_parameter": 1.28, "slope_cm-1_per_GPa": 3.0, "kinetic_energy_and_motion": "O 99%; stretches Sc–O"}, {"frequency_cm-1": 510, "symmetry": "Au", "allowed_in": "neither Raman nor infrared", "gruneisen_parameter": 2.87, "slope_cm-1_per_GPa": 6.9, "kinetic_energy_and_motion": "O 85%, Cr 15%; stretches Cr–O"}, {"frequency_cm-1": 518, "symmetry": "B1u", "allowed_in": "infrared", "gruneisen_parameter": 1.13, "slope_cm-1_per_GPa": 2.8, "kinetic_energy_and_motion": "O 78%, Cr 20%; stretches Sc–O and Cr–O"}, {"frequency_cm-1": 520, "symmetry": "Ag", "allowed_in": "Raman", "gruneisen_parameter": 0.99, "slope_cm-1_per_GPa": 2.4, "kinetic_energy_and_motion": "O 100%; stretches Sc–O"}, {"frequency_cm-1": 525, "symmetry": "B3u", "allowed_in": "infrared", "gruneisen_parameter": 1.35, "slope_cm-1_per_GPa": 3.3, "kinetic_energy_and_motion": "O 71%, Cr 26%; stretches Sc–O and Cr–O"}, {"frequency_cm-1": 527, "symmetry": "B2u", "allowed_in": "infrared", "gruneisen_parameter": 2.53, "slope_cm-1_per_GPa": 6.3, "kinetic_energy_and_motion": "O 95%; stretches Cr–O"}, {"frequency_cm-1": 533, "symmetry": "B2g", "allowed_in": "Raman", "gruneisen_parameter": 1.28, "slope_cm-1_per_GPa": 3.2, "kinetic_energy_and_motion": "O 97%; stretches Sc–O"}, {"frequency_cm-1": 546, "symmetry": "B3g", "allowed_in": "Raman", "gruneisen_parameter": 2.29, "slope_cm-1_per_GPa": 5.9, "kinetic_energy_and_motion": "O 100%; stretches Cr–O"}, {"frequency_cm-1": 566, "symmetry": "B2u", "allowed_in": "infrared", "gruneisen_parameter": 1.85, "slope_cm-1_per_GPa": 4.9, "kinetic_energy_and_motion": "O 81%, Cr 19%; stretches Cr–O"}, {"frequency_cm-1": 574, "symmetry": "B1u", "allowed_in": "infrared", "gruneisen_parameter": 1.28, "slope_cm-1_per_GPa": 3.5, "kinetic_energy_and_motion": "O 96%; stretches Sc–O"}, {"frequency_cm-1": 582, "symmetry": "B3u", "allowed_in": "infrared", "gruneisen_parameter": 1.64, "slope_cm-1_per_GPa": 4.5, "kinetic_energy_and_motion": "O 87%; stretches Cr–O"}, {"frequency_cm-1": 586, "symmetry": "B2g", "allowed_in": "Raman", "gruneisen_parameter": 1.05, "slope_cm-1_per_GPa": 2.9, "kinetic_energy_and_motion": "O 99%; stretches Sc–O"}, {"frequency_cm-1": 589, "symmetry": "B1g", "allowed_in": "Raman", "gruneisen_parameter": 1.51, "slope_cm-1_per_GPa": 4.2, "kinetic_energy_and_motion": "O 100%; stretches Cr–O"}, {"frequency_cm-1": 593, "symmetry": "Au", "allowed_in": "neither Raman nor infrared", "gruneisen_parameter": 1.57, "slope_cm-1_per_GPa": 4.4, "kinetic_energy_and_motion": "O 88%; stretches Cr–O"}, {"frequency_cm-1": 603, "symmetry": "B3u", "allowed_in": "infrared", "gruneisen_parameter": 0.96, "slope_cm-1_per_GPa": 2.7, "kinetic_energy_and_motion": "O 81%, Cr 17%; stretches Sc–O and Cr–O"}, {"frequency_cm-1": 607, "symmetry": "Ag", "allowed_in": "Raman", "gruneisen_parameter": 1.42, "slope_cm-1_per_GPa": 4.1, "kinetic_energy_and_motion": "O 100%; stretches Cr–O"}, {"frequency_cm-1": 622, "symmetry": "B1u", "allowed_in": "infrared", "gruneisen_parameter": 1.32, "slope_cm-1_per_GPa": 3.9, "kinetic_energy_and_motion": "O 91%; stretches Cr–O"}, {"frequency_cm-1": 654, "symmetry": "B1g", "allowed_in": "Raman", "gruneisen_parameter": 1.53, "slope_cm-1_per_GPa": 4.7, "kinetic_energy_and_motion": "O 90%; stretches Cr–O"}, {"frequency_cm-1": 707, "symmetry": "B3g", "allowed_in": "Raman", "gruneisen_parameter": 1.22, "slope_cm-1_per_GPa": 4.1, "kinetic_energy_and_motion": "O 100%; stretches Cr–O"}, {"frequency_cm-1": 714, "symmetry": "B2g", "allowed_in": "Raman", "gruneisen_parameter": 1.06, "slope_cm-1_per_GPa": 3.6, "kinetic_energy_and_motion": "O 100%; stretches Cr–O"}], "bulk_modulus_GPa": 212, "percent_change_of_axes_for_1_percent_of_volume": {"a": 0.18, "b": 0.48, "c": 0.33}}, "structure": {"cell": {"a": 5.359, "b": 7.403, "c": 5.026}, "sites": [["Sc", "4c", 0.0718, 0.25, 0.4748], ["Cr", "4a", 0, 0, 0], ["O", "4c", 0.4395, 0.25, 0.6388], ["O", "8d", 0.1911, 0.5701, 0.6847]], "relaxed_in": "r²SCAN+U (U = 1 eV on Cr)", "starting_structure": "a calculated one from the Materials Project"}, "ground_state": {"method": "r²SCAN+U", "program": "dft", "energy_above_hull_meV_per_atom": 23, "magnetic_order": "antiferromagnetic"}, "notes_on_the_results": {"notes": ["Those differ slightly, which adds to the error of any difference between the runs, and can by itself fail a check.", "A separate calculation of its harmonic spectrum, by frozen waves, found no imaginary mode at its own wavevectors."]}, "run_times": {"this_property": ["r²SCAN+U relaxation in a fixed cell, 6 runs (20 atoms, 200 k-points, spin-polarised): from 23 s (1 step) to 93 s (4 steps) on 16 vCPUs, summing to 3.9 min.", "r²SCAN+U finite-difference Γ-point phonons with their ground state, 2 runs (20 atoms, 72 k-points, spin-polarised): 4.9 to 5.5 min each on 16 vCPUs (AMD EPYC).", "r²SCAN+U finite-difference Γ-point phonons with their ground state (20 atoms, 72 k-points, spin-polarised): 13 min on 16 vCPUs (AMD EPYC).", "Together these used 7.3 vCPU-hours."]}}